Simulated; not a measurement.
{"formula": "Li2CoCr2O6", "space_group": "C2/m", "property": "band gap", "method": {"name": "HSE06, without phonons or spin–orbit coupling", "program": "dft", "known_error": "In our tests HSE06 and r²SCAN disagreed on which magnets are half-metals, as on Co₂MnSi and Co₂FeSi, and we have no test of one spin's gap against measurement."}, "notes": ["HSE06 exaggerates a metal's splitting of the spins, and can make a half-metal of one that really has no such gap, or no moments.", "The calculation keeps the crystal's symmetry, so it could miss a gap that needs orbitals or charges to order, or atoms to pair.", "The remaining notes are on the crystal's structure and ground state.", "r²SCAN+U can choose the wrong magnetic order, or give one to a crystal that really has none."], "caution": "The crystal's structure or ground state is in some doubt; see the notes after the results.", "structure": {"cell": {"a": 12.614, "b": 2.873, "c": 5.808, "beta": 104.84}, "sites": [["Li", "4i", 0.3474, 0, 0.1855], ["Co", "2a", 0, 0, 0], ["Cr", "4i", 0.3392, 0, 0.6662], ["O", "4i", 0.1579, 0, 0.1001], ["O", "4i", 0.1765, 0, 0.5689], ["O", "4i", 0.4934, 0, 0.7817]], "relaxed_in": "r²SCAN+U (U = 2.3 eV on Co and 1 eV on Cr)", "starting_structure": "a calculated one from the Materials Project"}, "values": {"band_gap_eV": 0.0, "gap_of_one_spin_eV": 4.6, "sizes_of_the_largest_moments_within_atomic_spheres_μB": {"Cr": 2.11}}, "ground_state": {"method": "r²SCAN+U", "program": "dft", "energy_above_hull_meV_per_atom": 75, "band_gap_eV": 0.0, "magnetic_order": "ferromagnetic", "kind_of_order_is_decided_in_this_method": false}, "notes_on_the_results": {"notes": ["It is a half-metal in HSE06: the minority spin has a gap of 4.60 eV, with the Fermi level about 1.3 eV above the gap's lower edge.", "In r²SCAN+U it is a half-metal too.", "The remaining notes are on the crystal's structure and ground state.", "The magnetic order is undecided, since the lowest states are too close to rank with confidence.", "The ground state's Fermi level lies about 0.5 eV below a gap of about 2.1 eV, with 1 hole between them for every 11 atoms.", "The crystal comes out as a metal with its U, which suits insulators: a U favours moments, and an order of charges or orbitals that would open a gap can be missed."]}, "run_times": {"this_property": ["HSE06 single point with band energies, 2 runs (11 atoms, 200 k-points, bands at 10 k-points, spin-polarised): 79 s to 1.7 min each on 16 vCPUs (Intel Xeon).", "PBEsol+U single point, 6 runs (11 atoms, 30 k-points, spin-polarised): 9 to 12 s each on 4 vCPUs (Intel Xeon), summing to 65 s.", "PBEsol+U search for the lowest filling of the orbitals (11 atoms, 30 k-points, spin-polarised, light settings): 38 s on 4 vCPUs (Intel Xeon).", "Together these used 55 vCPU-minutes."]}}